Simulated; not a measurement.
{"formula": "Zr3NbMn8", "space_group": "Cm", "property": "magnetic moments under pressure", "method": {"name": "r²SCAN, from cells of slightly less and more volume with the shape and atoms relaxed, at 0 K", "program": "dft", "known_error": "In our tests of r²SCAN on three strongly magnetic metals, the net moment's fall with pressure was within 12% of the measured one in two of them, but three times too small in YFe₂, and in 29 crystals whose d ln m/d ln V was 1 or more, another meta-GGA found no magnetic order in half, and typically differed by a factor of two in the rest."}, "notes": ["r²SCAN can give V, Cr or Mn moments that are too large, or that the real metal lacks, and may then make it far too soft. In one test, on ten metals in which a third or more of the atoms were of those elements and had at least 1 μB, three bulk moduli were 24 to 43% below the measured ones, and the rest within 18%.", "The remaining notes are on the crystal's structure and ground state.", "A non-collinear magnetic order, of which none was calculated, may be lower.", "r²SCAN can give a metal moments that are too large, or that the real one lacks, and can choose the wrong order.", "r²SCAN's large moments on Mn made several metals' volumes over 5% too large in our tests."], "caution": "The crystal's structure or ground state is in some doubt; see the notes after the results.", "structure": {"cell": {"a": 8.781, "b": 5.231, "c": 8.901, "beta": 108.88}, "sites": [["Zr", "2a", 0, 0, 0], ["Zr", "2a", 0.1467, 0, 0.373], ["Zr", "2a", 0.5238, 0, 0.5072], ["Nb", "2a", 0.6234, 0, 0.8752], ["Mn", "2a", 0.0745, 0, 0.692], ["Mn", "2a", 0.312, 0, 0.9407], ["Mn", "2a", 0.5737, 0, 0.1845], ["Mn", "2a", 0.8323, 0, 0.4361], ["Mn", "4b", 0.3221, 0.2513, 0.1847], ["Mn", "4b", 0.3254, 0.2499, 0.6912]], "relaxed_in": "r²SCAN", "starting_structure": "a calculated one, made by putting other elements into a structure from the Materials Project or the Crystallography Open Database and relaxing it with the learned potential PET-OMat"}, "values": {"log_moment_slope_with_log_volume": 1.4, "hydrostatic_bulk_modulus_GPa": 82.4}, "ground_state": {"method": "r²SCAN", "program": "dft", "energy_above_hull_meV_per_atom": 34, "magnetic_order": "ferrimagnetic", "kind_of_order_is_decided_in_this_method": false}, "notes_on_the_results": {"notes": ["With 2% less and more volume (steps of 0.02 in ln V), and the shape and atoms relaxed, in the same magnetic order, the pressure changes by +1.68 and −1.62 GPa, which is a bulk modulus of 82.4 GPa. Each 1% of volume changes a by 0.33%, b by 0.34% and c by 0.34%, and the angles too.", "The integral of the spin density's size, which is 2.49 μB per atom, changes by −2.90% when squeezed and by +2.69% when stretched, so d ln m/d ln V is 1.40. The net moment changes by −0.097 and +0.064 μB per formula unit.", "The remaining notes are on the crystal's structure and ground state.", "The crystal's relaxation began in space group R3m with 12 atoms in the primitive cell, and didn't keep that symmetry.", "The magnetic order is undecided, since the lowest states are too close to rank with confidence.", "Against the structure on which the magnetic orders were first compared, the lowest one's relaxation strains the crystal by up to 3.2% and shifts atoms by up to 0.12 Å."]}, "run_times": {"this_property": ["r²SCAN relaxation in a fixed cell, 7 runs (12 atoms, 480 k-points, spin-polarised): from 1.8 min to 3.4 min (both of those: 4 steps) on 16 vCPUs, summing to 17 min."]}}